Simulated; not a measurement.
{"formula": "AgAuF4", "space_group": "I4/mcm", "property": "effective masses", "method": {"name": "r²SCAN without spin–orbit coupling or phonons, as the bare bands' conductivity masses, averaged over each edge's carriers at 300 K", "program": "The DFT code and BoltzTraP2 26.3.1"}, "notes": ["A carrier's mass is the harmonic mean over directions.", "The distance to the next band is the least at one k-point, among the states within 0.1 eV of the edge.", "Coordinates of k are in the reciprocal axes of the conventional cell.", "The remaining notes are on the crystal's structure and ground state.", "r²SCAN puts Cu's and Ag's filled d levels too high, so such a compound's gap is typically 1 to 2 eV too narrow, and can close."], "caution": "Some of these results are doubtful; see the notes after them.", "values": {"electron_mass_mₑ": 1.9, "electron_masses_by_direction_mₑ": {"in the ab plane": 3.5, "along c": 1.0}, "electron_density_of_states_mass_mₑ": 3.7, "effective_density_of_conduction_states_at_300_K_per_cm3": 1.8e+20, "conduction_bottom_at": "Γ", "distance_to_the_next_conduction_band_eV": 0.0, "hole_mass_mₑ": 4.2, "hole_masses_by_direction_mₑ": {"in the ab plane": 3.8, "along c": 5.3}, "hole_density_of_states_mass_mₑ": 6.5, "effective_density_of_valence_states_at_300_K_per_cm3": 4.2e+20, "valence_top_at": "zone-boundary point k = (0.5, 0.5, 0)", "distance_to_the_next_valence_band_eV": 0.0}, "structure": {"cell": {"a": 5.731, "c": 10.746}, "sites": [["Ag", "4a", 0, 0, 0.25], ["Au", "4d", 0, 0.5, 0], ["F", "16l", 0.1709, 0.6709, 0.1277]], "relaxed_in": "r²SCAN", "starting_structure": "a measured one from the Crystallography Open Database"}, "ground_state": {"method": "r²SCAN", "program": "dft", "energy_above_hull_meV_per_atom": 0, "magnetic_order": "none"}, "notes_on_the_results": {"notes": ["Two bands meet at the conduction bottom.", "The gap of these bands, 1.28 eV, is well under HSE06's with spin–orbit coupling, 2.66, so their edges may be other states than the real ones, or have other shapes."], "on_the_method": {"known_error": "We have no test on bands as narrow as its holes', whose masses depend strongly on the functional, and whose real carriers often hop as small polarons."}}, "run_times": {"this_property": ["r²SCAN single point with band energies (12 atoms, 75 k-points, bands at 38 k-points): 14 s on 4 vCPUs (AMD EPYC).", "r²SCAN single point with band energies, 4 runs (12 atoms, 75 k-points): from 8 s to 17 s (both of those: bands at 320 k-points) on 16 vCPUs, summing to 49 s.", "BoltzTraP2, band interpolation and Boltzmann transport (12 atoms, 8 bands, 374 irreducible k-points): 4 s on 4 vCPUs (AMD EPYC).", "Together these used 14 vCPU-minutes."]}}